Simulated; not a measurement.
{"formula": "LaI2Cl", "space_group": "Cmcm", "property": "refractive index and optical absorption", "method": {"name": "r²SCAN+rVV10 by independent particles, moved to HSE06's gap, without excitons, local fields, phonons or spin–orbit coupling", "program": "dft", "known_error": "In our tests on 54 crystals with direct gaps over 1.2 eV, it missed the refractive index measured below the gap by 3% on average, while Abbe numbers were about a quarter too high, and absorption near the edge was often only half the measured."}, "notes": ["Local fields would lower the index and the absorption most for light polarised perpendicular to its layers. In our tests on four layered semiconductors, that index less the one within the layers was 0.2 to 0.6 too high, so a large birefringence may be half the real one, and a small one many times too small or of the wrong sign. If p, d or f levels of I form a band edge, spin–orbit coupling mixes them, which can brighten a weak or forbidden transition, though not one that parity forbids, and can shrink the spread between polarisations. r²SCAN+rVV10 misplaces the f levels of La, so the transitions from or to them are unreliable.", "The onsets share the error of HSE06's gap. In our tests on 150 semiconductors to which it gave 1 to 4 eV, HSE06 missed the measured gap by 0.3 eV on average, and was up to about 1 eV too narrow in ionic ones.", "Coordinates of k are in the reciprocal axes of the conventional cell.", "The remaining notes are on the crystal's structure and ground state.", "The gap of a halide in r²SCAN+rVV10 is typically 25 to 35% too narrow, by our tests.", "With spin–orbit coupling a gap in r²SCAN+rVV10 is usually too narrow, so it needn't be nearer the real one than the gap without."], "caution": "Some of these results are doubtful; see the notes after them.", "structure": {"cell": {"a": 4.283, "b": 13.728, "c": 9.89}, "sites": [["La", "4c", 0, 0.2386, 0.25], ["I", "8f", 0, 0.1365, 0.5622], ["Cl", "4c", 0, 0.6066, 0.25]], "relaxed_in": "r²SCAN+rVV10", "starting_structure": "a calculated one from the Alexandria database"}, "values": {"refractive_index_at_long_wavelengths": 2.11, "electronic_permittivity": 4.46, "refractive_index_at_589_nm": 2.2, "refractive_index_at_589_nm_by_polarisation": {"along a": 2.2, "along b": 2.1, "along c": 2.28}, "birefringence_at_long_wavelengths": 0.153, "birefringence_at_589_nm": 0.185, "abbe_number": 18, "onset_of_direct_absorption_at_1_per_μm_eV": 3.86, "onset_above_band_gap_eV": 0.3, "onset_of_direct_absorption_at_10_per_μm_eV": 4.04, "direct_absorption_at_589_nm_per_μm": 0, "efficiency_of_an_ideal_solar_cell_0.5_μm_thick_by_direct_absorption_percent": 0.2}, "ground_state": {"method": "r²SCAN+rVV10", "program": "dft", "energy_above_hull_meV_per_atom": 29, "magnetic_order": "none"}, "notes_on_the_results": {"notes": ["Every transition is moved up by 0.68 eV, which makes the least direct gap 3.61 eV, as in HSE06. The band gap in HSE06 is 3.57 eV, and without phonons nothing is absorbed between the two.", "The transition across r²SCAN+rVV10's least direct gap, at the zone-boundary point k = (0, 1, 0), is forbidden or nearly so: its Kane energy 2|p|²/m is under 0.01 eV. The first transition at that point whose mean Kane energy is 1 eV or more lies 0.67 eV higher.", "Some polarisation reaches 1 per μm at 3.79 eV, and at 3.97 eV all of them do, a spread of 0.17 eV. By axis, it is first reached at 3.92 eV along a, 3.97 eV along b and 3.79 eV along c.", "Up to 11 eV, the mean ε₂, smoothed by 0.1 eV, has peaks of 2.8 at 4.7 eV, 9.1 at 6.1 eV and 4.5 at 9.4 eV.", "Spin–orbit coupling, which is left out, narrows the least direct gap by 0.20 eV, and may move the onsets by as much."]}, "run_times": {"this_property": ["HSE06 single point with band energies (8 atoms, 48 k-points, bands at 1 k-point): 20 s on 16 vCPUs (Intel Xeon).", "r²SCAN+rVV10 single point with independent-particle optics (8 atoms, 81 k-points, 126 bands, k·p interpolation between the k-points): 1.8 min on 4 vCPUs (Intel Xeon).", "r²SCAN+rVV10 single point with independent-particle optics (8 atoms, 81 k-points, 1 k-point for the optics, 45 empty bands): 44 s on 4 vCPUs (Intel Xeon).", "Together these used 16 vCPU-minutes."]}}